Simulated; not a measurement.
{"formula": "Sr2BiSbSe5", "space_group": "Cmc2_1", "property": "orbital make-up of the electronic states", "method": {"name": "r²SCAN+rVV10, with Löwdin's projections of the states", "program": "our DFT code", "known_error": "In our tests on 61 crystals, our DFT code and VASP agreed within 0.05 eV on a centre and 1 point on a share nine times in ten, but another choice of orbitals often changes a share by 10 to 60% of itself, and typically moves a centre by 0.1 eV, or by 0.3 for an early metal's d and 0.7 for a metal's p."}, "notes": ["Our DFT code projects the states on free atoms' orbitals, made orthogonal by Löwdin's method, and our own script averages over energy, so counts and shares are approximate.", "A shell's centre is the mean energy of the middle 80% of its filled states, over all its element's atoms, and its marks are the means around their 10% and 90% points. Its count includes its share of the bonds, so a formally empty shell has one too.", "Energies are from the valence-band top, and states are counted down to −17 eV. A shell may have gaps between its marks, so its centre is a mean and needn't be a level. Weight in a distant band can pull a mark far out, and the centre too.", "The shares of the highest filled and the lowest empty state are means over any states that are degenerate with them. Those within 0.3 eV can differ, since a flatter band nearby can outweigh that state.", "The rest of the states lies in shells that aren't named, such as most elements' outer s, or in no orbital, as between the atoms. Most metals' empty p shells aren't projected on, so their neighbours' counts and shares take in part of that weight.", "The empty d shell of Sr is projected on for the shares, and not for the counts.", "The d shell of Sr is wide enough to take in part of the neighbours' states, so its weight in the filled states can be too high.", "These states are calculated without spin–orbit coupling, which would split Bi 6p, Sb 5p and Se 4p, and could mix or swap the make-up of the band edges.", "The remaining notes are on the crystal's structure and ground state.", "Without spin–orbit coupling, the gap in r²SCAN+rVV10 of a compound of Pb, Bi or Po can be far wider than the real one, as it is in PbTe and Bi₂Te₃.", "With spin–orbit coupling a gap in r²SCAN+rVV10 is usually too narrow, so it needn't be nearer the real one than the gap without."], "values": {"filled_shells": {"Bi 6s": {"electrons_per_atom": 2.0, "centre_eV": -11.38, "lower_mark_eV": -14.5, "upper_mark_eV": -4.8}, "Bi 6p": {"electrons_per_atom": 2.3, "centre_eV": null, "lower_mark_eV": null, "upper_mark_eV": -3.0}, "Sb 5s": {"electrons_per_atom": 1.9, "centre_eV": -9.15, "lower_mark_eV": -14.0, "upper_mark_eV": -1.4}, "Sb 5p": {"electrons_per_atom": 2.5, "centre_eV": null, "lower_mark_eV": null, "upper_mark_eV": -2.4}, "Se 4p": {"electrons_per_atom": 4.9, "centre_eV": -3.23, "lower_mark_eV": -5.4, "upper_mark_eV": -1.8}}, "shares_within_0.3_eV_of_the_valence_band_top_percent": {"Se 4p": 73, "Sb 5s": 13, "Sb 5p": 4, "Bi 6p": 3, "Sr 4d": 2, "the rest": 4}, "shares_within_0.3_eV_of_the_conduction_band_bottom_percent": {"Sb 5p": 32, "Bi 6p": 20, "Se 4p": 20, "Sr 4d": 14, "Sb 5s": 1, "the rest": 13}, "shares_of_the_highest_filled_state_percent": {"Se 4p": 76, "Sb 5s": 13, "Sb 5p": 3, "Bi 6p": 3, "Sr 4d": 1, "the rest": 3}, "shares_of_the_lowest_empty_state_percent": {"Bi 6p": 41, "Sb 5p": 22, "Se 4p": 12, "Sr 4d": 8, "Sb 5s": 2, "the rest": 15}}, "structure": {"cell": {"a": 4.278, "b": 18.26, "c": 13.35}, "sites": [["Sr", "4a", 0, 0.1019, 0], ["Sr", "4a", 0, 0.1317, 0.3644], ["Bi", "4a", 0, 0.2189, 0.644], ["Sb", "4a", 0, 0.4568, 0.2221], ["Se", "4a", 0, 0.0624, 0.5945], ["Se", "4a", 0, 0.2712, 0.9946], ["Se", "4a", 0, 0.3201, 0.2979], ["Se", "4a", 0, 0.3726, 0.6792], ["Se", "4a", 0, 0.4934, 0.914]], "relaxed_in": "r²SCAN+rVV10", "starting_structure": "a calculated one from the Alexandria database"}, "ground_state": {"method": "r²SCAN+rVV10", "program": "our DFT code", "energy_above_hull_meV_per_atom": 89, "magnetic_order": "none"}, "notes_on_the_results": {"notes": ["Part of Bi 6p lies far down, among the s bands, which pull its lower mark down to −11.8 eV, and can pull its centre too, which comes out at −5.04 eV, so neither is given as a value.", "Part of Sb 5p lies far down, among the s bands, which pull its lower mark down to −11.8 eV, and can pull its centre too, which comes out at −5.07 eV, so neither is given as a value.", "The remaining notes are on the crystal's structure and ground state.", "Spin–orbit coupling takes the ground state's density of states at the Fermi level from 0.00 to 0.06 per eV per atom."]}, "run_times": {"this_property": ["Our DFT code, r²SCAN+rVV10 single point with density of states, 2 runs (18 atoms, 147 k-points, 845-point k-mesh for the density of states): 1.9 to 6.9 min each on 16 vCPUs.", "Of these, the runs added for the analysis of the shells (methods run: r²SCAN+rVV10) used 1.8 vCPU-hours.", "Of these, the runs added for the analysis of the band edges (methods run: r²SCAN+rVV10) used 30 vCPU-minutes.", "A calculation may also rest on runs that weren't added for it."]}}